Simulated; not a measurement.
{"formula": "V6CrAl2", "space_group": "P-3m1", "property": "electric field gradients and quadrupole couplings", "method": {"name": "r²SCAN", "program": "dft", "known_error": "In our tests on 74 crystals, none a known magnet or with a U, 83 quadrupole couplings lay typically 10% from the measured ones, but small ones can be far off, and in four salts with nearly degenerate d orbitals Fe's Mössbauer splittings were mostly 1.6 to 3 times too large."}, "notes": ["The gradients are for atoms at rest. Vzz is the tensor's principal value of largest size. A coupling is the size of eQVzz/h, for the isotope's tabulated quadrupole moment Q (Stone, IAEA, INDC(NDS)-0833, 2021). A site's number counts its element's sites in the structure's order.", "The gradients are those of the magnetic state, whose order, uneven filling of the orbitals or slight distortion can give a site a gradient or an asymmetry that the structure's symmetry forbids. Where it makes a site's atoms differ, the largest is given. An NQR line leaves out the hyperfine field of that order, which would split it.", "The remaining notes are on the crystal's structure and ground state.", "r²SCAN puts the magnetic metals Cr, Fe and Co too low in energy beside many of their compounds, so one that has been made can seem unstable, most of all where that element is among its competing phases.", "r²SCAN can give a metal moments that are too large, or that the real one lacks, and can choose the wrong order."], "caution": "Some of these results are doubtful; see the notes after them.", "values": {"sites": {"V1": {"Vzz_1e21_V_per_m2": -0.87, "asymmetry": 0.36, "isotope": "51V", "quadrupole_coupling_size_MHz": 1.1, "highest_NQR_line_MHz": 0.232}, "V2": {"Vzz_1e21_V_per_m2": 0.8, "asymmetry": 0.31, "isotope": "51V", "quadrupole_coupling_size_MHz": 1.0, "highest_NQR_line_MHz": 0.213}, "V3": {"Vzz_1e21_V_per_m2": -1.02, "asymmetry": 0.23, "isotope": "51V", "quadrupole_coupling_size_MHz": 1.29, "highest_NQR_line_MHz": 0.274}, "Cr": {"Vzz_1e21_V_per_m2": 0.48, "asymmetry": 0.75, "isotope": "53Cr", "quadrupole_coupling_size_MHz": 1.73, "highest_NQR_line_MHz": 0.941}, "Al": {"Vzz_1e21_V_per_m2": -1.22, "asymmetry": 0.33, "Vzz_axis": "towards a neighbouring V", "isotope": "27Al", "quadrupole_coupling_size_MHz": 4.31, "highest_NQR_line_MHz": 1.27}}}, "structure": {"cell": {"a": 4.262, "c": 7.785}, "sites": [["V", "2c", 0, 0, 0.3138], ["V", "2d", "1/3", "2/3", 0.1027], ["V", "2d", "1/3", "2/3", 0.7793], ["Cr", "1a", 0, 0, 0], ["Al", "2d", "1/3", "2/3", 0.4383]], "relaxed_in": "r²SCAN", "starting_structure": "a calculated one from the Alexandria database"}, "ground_state": {"method": "r²SCAN", "program": "dft", "energy_above_hull_meV_per_atom": 159, "magnetic_order": "antiferromagnetic"}, "notes_on_the_results": {"notes": ["By Löwdin's projections, Al's p orbital along the axis of Vzz holds 0.94 electrons, and the two across it 0.85 each on average. These counts move charge from anions to cations, so they compare only between sites with like neighbours, and to about 0.03 electron. In our tests an imbalance of under 0.2 electron followed the gradient poorly.", "At V1, V2, V3 and Cr, a coarser mesh of k-points may change the gradient by up to a quarter, or by 0.04 × 10²¹ V/m² where it is small.", "The remaining notes are on the crystal's structure and ground state.", "In its magnetic order, a distortion strains the crystal by up to 2.0% and shifts atoms by up to 0.07 Å, which is averaged out in the structure that is given."]}, "run_times": {"this_property": ["r²SCAN single point with electric field gradients, 2 runs (18 atoms, spin-polarised): 81 s (384 k-points) and 1.8 min (800 k-points) on 16 vCPUs (AMD EPYC).", "r²SCAN single point (18 atoms, 384 k-points, spin-polarised): 62 s on 16 vCPUs (AMD EPYC).", "Together these used 66 vCPU-minutes."]}}